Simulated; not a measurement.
{"formula": "CaPuV2O8", "space_group": "I-4m2", "property": "band gap", "method": {"name": "HSE06, without phonons or spin–orbit coupling", "program": "dft", "known_error": "We have no test on such magnets, and in our tests on four magnetic dioxides of actinides HSE06 missed the measured gap by 0.3 eV on average."}, "notes": ["The least direct gap is taken within one spin.", "HSE06's band edges were sought on its k-mesh, at points where the ground state's bands lie at or near their edges, and where its own levels pointed to a narrower gap. So a place that symmetry doesn't fix is usually taken from those bands, and is only rough.", "Spin–orbit coupling, which is left out, splits a partly filled f shell, and may change this gap markedly.", "Coordinates of k are in the reciprocal axes of the conventional cell.", "The remaining notes are on the crystal's structure and ground state.", "A partly filled 5f shell has several states in r²SCAN, and a calculation can end in one that is up to 0.1 eV per atom above the lowest, with another gap and another ranking of the magnetic orders.", "r²SCAN puts the filled 5f levels of plutonium too high and the empty ones too low, so the real gap may be much wider than r²SCAN's, as it was by 1.5 to 2 eV in our tests of three dioxides.", "r²SCAN can choose the wrong magnetic order, or give one to a crystal that really has none."], "caution": "The crystal's structure or ground state is in some doubt; see the notes after the results.", "values": {"band_gap_eV": 3.27, "gap_type": "indirect, but nearly direct", "valence_top_at": "Γ", "conduction_bottom_at": "near k = (0.48, 0.37, 0.49)", "least_direct_gap_eV": 3.28, "least_direct_gap_at": "Γ", "band_gap_with_spin_orbit_eV": null}, "structure": {"cell": {"a": 7.189, "c": 6.31}, "sites": [["Ca", "2a", 0, 0, 0], ["Pu", "2c", 0, 0.5, 0.25], ["V", "2b", 0, 0, 0.5], ["V", "2d", 0, 0.5, 0.75], ["O", "8i", 0.1875, 0, 0.6666], ["O", "8i", 0.3216, 0, 0.0713]], "relaxed_in": "r²SCAN", "starting_structure": "a calculated one from the Alexandria database"}, "ground_state": {"method": "r²SCAN", "program": "dft", "energy_above_hull_meV_per_atom": 0, "band_gap_eV": 1.57, "band_gap_with_spin_orbit_eV": 1.48, "magnetic_order": "ferromagnetic", "kind_of_order_is_decided_in_this_method": false}, "notes_on_the_results": {"notes": ["Both edges belong to the majority spin.", "HSE06 with spin–orbit coupling isn't set up here for magnets. The change that the coupling makes in r²SCAN would leave a gap of 3.18 eV, but what it does to this partly filled shell there needn't hold in HSE06.", "The remaining notes are on the crystal's structure and ground state.", "The ground state's moments on plutonium are the spins alone, without the orbital moments that spin–orbit coupling brings. The real moments on plutonium, and their order, may be quite different, or they may vanish.", "The magnetic order is undecided, since the lowest states are too close to rank with confidence.", "The gap depends on the order: in r²SCAN and on the same k-points, another state, with opposed spins and no net moment, has a gap that is 0.10 eV wider.", "A distortion to a lower symmetry strains the crystal by up to 0.2% and shifts atoms by up to 0.04 Å, which is averaged out in the structure that is given."]}, "run_times": {"this_property": ["HSE06 single point with band energies, 2 runs (12 atoms, 45 k-points, bands at 6 k-points, spin-polarised): 2.0 to 3.5 min each on 16 vCPUs (Intel Xeon).", "PBEsol+U single point, 2 runs (12 atoms, 16 k-points, spin-polarised): 15 to 26 s each on 4 vCPUs (Intel Xeon).", "PBEsol+U search for the lowest filling of the orbitals (12 atoms, 16 k-points, spin-polarised, light settings): 38 s on 4 vCPUs (Intel Xeon).", "Together these used 94 vCPU-minutes."]}}